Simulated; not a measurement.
{"formula": "Ti2Si2O7", "space_group": "C2/m", "property": "lattice thermal conductivity", "of": {"temperature_K": 300}, "method": {"name": "harmonic phonons by finite displacements in r²SCAN+U", "program": "Our DFT code for the forces and phonopy 4.13 for the interpolation, with our own scripts for the force constants and sums", "known_error": "In our tests of r²SCAN, 11 of 136 crystals with a measured structure had an imaginary mode, and in 7 crystals whose lowest mode was at 20i to 73i cm⁻¹, VASP's lay within 9 cm⁻¹ of it."}, "notes": ["Its magnetic state has less symmetry than its space group, as has any distortion that comes with it, which can split modes, and where it makes two kinds of one named point, the softer is listed.", "Wavevectors q are in the reciprocal axes of the conventional cell.", "The remaining notes are on the crystal's structure and ground state.", "r²SCAN+U can choose the wrong magnetic order, or give one to a crystal that really has none.", "A U can give moments to a compound with one d electron that really has none, as it does the metal SrVO₃, and VO₂, whose ions really pair."], "caution": "Some of these results are doubtful; see the notes after them.", "structure": {"cell": {"a": 6.401, "b": 8.435, "c": 4.606, "beta": 101.97}, "sites": [["Ti", "4g", 0, 0.3106, 0], ["Si", "4i", 0.2282, 0, 0.4067], ["O", "2c", 0, 0, 0.5], ["O", "4i", 0.3957, 0, 0.7249], ["O", "8j", 0.2397, 0.1589, 0.2075]], "relaxed_in": "r²SCAN+U (U = 1.4 eV on Ti)", "starting_structure": "a calculated one from the Open Quantum Materials Database"}, "values": {"conductivity_W_per_m_K": null}, "ground_state": {"method": "r²SCAN+U", "program": "our DFT code", "energy_above_hull_meV_per_atom": 3, "magnetic_order": "antiferromagnetic"}, "notes_on_the_results": {"notes": ["No conductivity was calculated, since the Boltzmann equation needs every phonon to be real.", "There are imaginary modes at 3 of the 6 wavevectors that were calculated. The lowest calculated mode is 149i cm⁻¹ at q = (0, 0, 1/2). It has 56% of its kinetic energy on Ti and 44% on O. Ti moves furthest. So the crystal would distort at 0 K, unless zero-point motion prevents it. Heat can make such a structure stable, which harmonic phonons can't show."]}, "run_times": {"this_property": ["Our DFT code, r²SCAN+U single point (11 atoms, 192 k-points, spin-polarised): 41 s on 4 vCPUs (AMD EPYC).", "Our DFT code, r²SCAN+U single point, 154 runs (spin-polarised): from 14 s (11 atoms, 192 k-points) to 81 s (22 atoms, 96 k-points) on 16 vCPUs, summing to 92 min.", "Our DFT code, PBEsol+U single point, 5 runs (11 atoms, spin-polarised): from 7 s (80 k-points) to 70 s (324 k-points) on 4 vCPUs, summing to 1.7 min.", "Our DFT code, PBEsol+U search for the lowest filling of the orbitals, 2 runs (11 atoms, 24 k-points, spin-polarised, light settings): 6 to 66 s each on 4 vCPUs.", "Our DFT code, PBEsol+U relaxation (11 atoms, 80 k-points, spin-polarised, 6 steps): 19 s on 4 vCPUs (Intel Xeon 6975P-C).", "Our DFT code, PBEsol+U single point with band energies, 3 runs (11 atoms, 324 k-points, spin-polarised): from 17 s (bands at 10 k-points) to 43 s (bands at 147 k-points) on 4 vCPUs, summing to 83 s.", "Our DFT code, PBEsol+U DFPT permittivity and Born charges with their ground state (11 atoms, 80 k-points, 128-point k-mesh for the field's response in a reduced basis, 224-point k-mesh for the sum of the electric susceptibility, spin-polarised): 67 s on 16 vCPUs (AMD EPYC).", "phonopy, phonon spectrum and thermal properties from given force constants (11 atoms): 4 s on 4 vCPUs (AMD EPYC).", "phonopy, phonon density of states from given force constants (11 atoms): 3 s on 4 vCPUs (AMD EPYC).", "Together these used 25 vCPU-hours."]}}